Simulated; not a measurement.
{"material": "amorphous Ta₀.₇Si₀.₃O₂.₃₅ on 4H-SiC", "family": "amorphous insulators on GaN and silicon carbide", "design": {"channel": "4H-SiC", "host": "Ta", "guest": "Si", "share": 0.3, "nitrogen": 0}, "what": "one periodic stack of amorphous Ta₀.₇Si₀.₃O₂.₃₅ and 4H-SiC(0001), with two interfaces", "formula": "Ta20C120H24O80Si129", "method": "Quenched from the melt with the learned potential PET-MAD, and partly relaxed in r²SCAN with the channel's inner planes held. The barriers use this stack's line-up, HSE06 edges for the channel, and dielectric-dependent PBE0 edges for the vibrating glass. The channel is two mirrored halves, whose backs are capped with hydrogen and face each other across a gap.", "check_against_measurements": {"summary": "Barriers for holes were compared with 18 photoemission values from three groups, mostly of simple oxides on GaN. A change of insulator within one group's values was 0.63 eV off, against 1.03 eV for predicting no change, but among the metal oxides alone it was hardly better than predicting no change. Barriers for electrons failed the same check (1.6 eV off, no better than no change), and oxynitrides, the interface's own dipole and the other properties are unchecked.", "properties": {"barrier for holes": {"bar": "missed, with an error in a change of 0.63 eV, where 0.5 was allowed and predicting no change gives 1.03", "least_change_taken_as_resolved": "0.65 eV"}}, "failed": {"barrier for electrons": "an error in a change of 1.63 eV, against a bar of 0.50 and 1.60 for predicting no change"}}, "known_limit": "Against 12 measured cases on GaN and SiC, ten of this method's conduction edges were within about 0.8 eV, as often high as low. MgO's was about 3 eV too low, and that of an oxide of Al and Ti 1.5 eV too high. So a change in the barrier for electrons between insulators was no better than predicting none.", "caveats": ["By our own rule, a cell is partly crystallised if its cations' strongest Bragg peak is over half a perfect crystal's. Glassy ones have 0.15 to 0.4 of it, and some lie between.", "The hybrid's gaps of these glasses can miss those of real films by about 2 eV either way. Silica's is 9.9 eV against a measured 8.9 (Afanas'ev and Stesmans, 2000), and MgO's barriers on GaN are 2.3 eV for holes and 0.1 for electrons, against a measured 1.2 and 2.8 (Supardan and colleagues, 2019)."], "quench_ps": 13.8, "partly_crystallised": false, "strongest_bragg_peak_of_the_cations": 0.22, "barriers_ev": {"electrons": 0.289, "holes": 2.767}, "r2scan_gap_at_one_k_point_ev": 2.625, "largest_force_left_ev_angstrom": 0.098, "structure_from_learned_potential": {"lattice_angstrom": [[9.228, 5.328, 0.0], [-9.228, 5.328, 0.0], [0.0, 0.0, 47.319]], "sites_fractional": [["Si", 0.9952, 0.5024, 0.5777], ["Si", 0.1639, 0.8351, 0.5779], ["Si", 0.9976, 0.9989, 0.58], ["Si", 0.1551, 0.3353, 0.5821], ["Si", 0.3335, 0.6637, 0.5798], ["Si", 0.3286, 0.1625, 0.5767], ["Si", 0.4909, 0.4941, 0.5799], ["Si", 0.664, 0.8321, 0.5798], ["Si", 0.4976, 0.9976, 0.579], ["Si", 0.656, 0.3331, 0.5795], ["Si", 0.8293, 0.6675, 0.5791], ["Si", 0.8303, 0.1726, 0.5806], ["C", 0.1666, 0.6676, 0.5665], ["C", 0.3324, 0.9979, 0.5646], ["C", 0.161, 0.1681, 0.5671], ["C", 0.3262, 0.4951, 0.5665], ["C", 0.4983, 0.8319, 0.5661], ["C", 0.4928, 0.3321, 0.5648], ["C", 0.6597, 0.6632, 0.5664], ["C", 0.8309, 0.0024, 0.5675], ["C", 0.6625, 0.1674, 0.5667], ["C", 0.8267, 0.4996, 0.5661], ["C", 0.9959, 0.8332, 0.5651], ["C", 0.9945, 0.3345, 0.5655], ["Si", 0.1671, 0.6668, 0.5262], ["Si", 0.3336, 0.9995, 0.5254], ["Si", 0.1652, 0.1675, 0.5266], ["Si", 0.3317, 0.4985, 0.5265], ["Si", 0.4998, 0.8329, 0.5262], ["Si", 0.499, 0.3337, 0.5256], ["Si", 0.665, 0.6658, 0.5263], ["Si", 0.8331, 0.0007, 0.5268], ["Si", 0.6662, 0.167, 0.5264], ["Si", 0.8318, 0.4998, 0.5261], ["Si", 0.9991, 0.8335, 0.5258], ["Si", 0.9993, 0.3332, 0.5261], ["C", 0.1667, 0.5, 0.5127], ["C", 0.3333, 0.8333, 0.5127], ["C", 0.1667, 1.0, 0.5127], ["C", 0.3333, 0.3333, 0.5127], ["C", 0.5, 0.6667, 0.5127], ["C", 0.5, 0.1667, 0.5127], ["C", 0.6667, 0.5, 0.5127], ["C", 0.8333, 0.8333, 0.5127], ["C", 0.6667, 1.0, 0.5127], ["C", 0.8333, 0.3333, 0.5127], ["C", 0.0, 0.6667, 0.5127], ["C", 0.0, 0.1667, 0.5127], ["Si", 0.1667, 0.5, 0.4727], ["Si", 0.3333, 0.8333, 0.4727], ["Si", 0.1667, 1.0, 0.4727], ["Si", 0.3333, 0.3333, 0.4727], ["Si", 0.5, 0.6667, 0.4727], ["Si", 0.5, 0.1667, 0.4727], ["Si", 0.6667, 0.5, 0.4727], ["Si", 0.8333, 0.8333, 0.4727], ["Si", 0.6667, 1.0, 0.4727], ["Si", 0.8333, 0.3333, 0.4727], ["Si", 0.0, 0.6667, 0.4727], ["Si", 0.0, 0.1667, 0.4727], ["C", 0.1667, 0.6667, 0.4594], ["C", 0.3333, 0.0, 0.4594], ["C", 0.1667, 0.1667, 0.4594], ["C", 0.3333, 0.5, 0.4594], ["C", 0.5, 0.8333, 0.4594], ["C", 0.5, 0.3333, 0.4594], ["C", 0.6667, 0.6667, 0.4594], ["C", 0.8333, 0.0, 0.4594], ["C", 0.6667, 0.1667, 0.4594], ["C", 0.8333, 0.5, 0.4594], ["C", 0.0, 0.8333, 0.4594], ["C", 0.0, 0.3333, 0.4594], ["Si", 0.1667, 0.6667, 0.4195], ["Si", 0.3333, 0.0, 0.4195], ["Si", 0.1667, 0.1667, 0.4195], ["Si", 0.3333, 0.5, 0.4195], ["Si", 0.5, 0.8333, 0.4195], ["Si", 0.5, 0.3333, 0.4195], ["Si", 0.6667, 0.6667, 0.4195], ["Si", 0.8333, 0.0, 0.4195], ["Si", 0.6667, 0.1667, 0.4195], ["Si", 0.8333, 0.5, 0.4195], ["Si", 0.0, 0.8333, 0.4195], ["Si", 0.0, 0.3333, 0.4195], ["C", 1.0, 0.5, 0.4063], ["C", 0.1667, 0.8333, 0.4063], ["C", 0.0, 0.0, 0.4063], ["C", 0.1667, 0.3333, 0.4063], ["C", 0.3333, 0.6667, 0.4063], ["C", 0.3333, 0.1667, 0.4063], ["C", 0.5, 0.5, 0.4063], ["C", 0.6667, 0.8333, 0.4063], ["C", 0.5, 1.0, 0.4063], ["C", 0.6667, 0.3333, 0.4063], ["C", 0.8333, 0.6667, 0.4063], ["C", 0.8333, 0.1667, 0.4063], ["Si", 1.0, 0.5, 0.3663], ["Si", 0.1667, 0.8333, 0.3663], ["Si", 0.0, 0.0, 0.3663], ["Si", 0.1667, 0.3333, 0.3663], ["Si", 0.3333, 0.6667, 0.3663], ["Si", 0.3333, 0.1667, 0.3663], ["Si", 0.5, 0.5, 0.3663], ["Si", 0.6667, 0.8333, 0.3663], ["Si", 0.5, 1.0, 0.3663], ["Si", 0.6667, 0.3333, 0.3663], ["Si", 0.8333, 0.6667, 0.3663], ["Si", 0.8333, 0.1667, 0.3663], ["C", 0.1667, 0.6667, 0.353], ["C", 0.3333, 0.0, 0.353], ["C", 0.1667, 0.1667, 0.353], ["C", 0.3333, 0.5, 0.353], ["C", 0.5, 0.8333, 0.353], ["C", 0.5, 0.3333, 0.353], ["C", 0.6667, 0.6667, 0.353], ["C", 0.8333, 0.0, 0.353], ["C", 0.6667, 0.1667, 0.353], ["C", 0.8333, 0.5, 0.353], ["C", 0.0, 0.8333, 0.353], ["C", 0.0, 0.3333, 0.353], ["H", 0.1667, 0.6667, 0.3304], ["H", 0.3333, 0.0, 0.3304], ["H", 0.1667, 0.1667, 0.3304], ["H", 0.3333, 0.5, 0.3304], ["H", 0.5, 0.8333, 0.3304], ["H", 0.5, 0.3333, 0.3304], ["H", 0.6667, 0.6667, 0.3304], ["H", 0.8333, 0.0, 0.3304], ["H", 0.6667, 0.1667, 0.3304], ["H", 0.8333, 0.5, 0.3304], ["H", 0.0, 0.8333, 0.3304], ["H", 0.0, 0.3333, 0.3304], ["Si", 0.9988, 0.502, 0.0009], ["Si", 0.1656, 0.8298, 0.9981], ["Si", 0.0006, 0.0069, 0.0023], ["Si", 0.1694, 0.3422, 0.9997], ["Si", 0.3355, 0.6678, 0.0014], ["Si", 0.3283, 0.1671, 0.9985], ["Si", 0.4965, 0.5036, 0.9988], ["Si", 0.6706, 0.8376, 0.0007], ["Si", 0.5008, 0.0017, 0.0006], ["Si", 0.6652, 0.3334, 0.9999], ["Si", 0.8353, 0.6768, 0.9974], ["Si", 0.8313, 0.1684, 0.001], ["C", 0.1667, 0.6678, 0.0136], ["C", 0.3309, 0.9996, 0.0116], ["C", 0.1679, 0.1731, 0.0134], ["C", 0.3346, 0.5024, 0.0147], ["C", 0.5022, 0.8365, 0.0134], ["C", 0.4978, 0.3347, 0.0115], ["C", 0.6668, 0.6677, 0.0124], ["C", 0.8332, 0.0041, 0.0147], ["C", 0.6655, 0.1689, 0.0146], ["C", 0.8312, 0.5052, 0.0118], ["C", 0.0025, 0.8368, 0.0125], ["C", 0.9989, 0.3351, 0.013], ["Si", 0.1666, 0.6671, 0.0532], ["Si", 0.3324, 0.9997, 0.0525], ["Si", 0.1675, 0.1683, 0.0532], ["Si", 0.3337, 0.5001, 0.0536], ["Si", 0.5007, 0.8339, 0.0533], ["Si", 0.4993, 0.3335, 0.0524], ["Si", 0.6667, 0.6664, 0.0527], ["Si", 0.833, 0.0008, 0.0539], ["Si", 0.6665, 0.167, 0.0537], ["Si", 0.8326, 0.5014, 0.0526], ["Si", 0.0005, 0.8332, 0.0528], ["Si", 0.0, 0.3336, 0.0531], ["C", 0.1667, 0.5, 0.0664], ["C", 0.3333, 0.8333, 0.0664], ["C", 0.1667, 1.0, 0.0664], ["C", 0.3333, 0.3333, 0.0664], ["C", 0.5, 0.6667, 0.0664], ["C", 0.5, 0.1667, 0.0664], ["C", 0.6667, 0.5, 0.0664], ["C", 0.8333, 0.8333, 0.0664], ["C", 0.6667, 1.0, 0.0664], ["C", 0.8333, 0.3333, 0.0664], ["C", 0.0, 0.6667, 0.0664], ["C", 0.0, 0.1667, 0.0664], ["Si", 0.1667, 0.5, 0.1064], ["Si", 0.3333, 0.8333, 0.1064], ["Si", 0.1667, 1.0, 0.1064], ["Si", 0.3333, 0.3333, 0.1064], ["Si", 0.5, 0.6667, 0.1064], ["Si", 0.5, 0.1667, 0.1064], ["Si", 0.6667, 0.5, 0.1064], ["Si", 0.8333, 0.8333, 0.1064], ["Si", 0.6667, 1.0, 0.1064], ["Si", 0.8333, 0.3333, 0.1064], ["Si", 0.0, 0.6667, 0.1064], ["Si", 0.0, 0.1667, 0.1064], ["C", 0.1667, 0.6667, 0.1198], ["C", 0.3333, 0.0, 0.1198], ["C", 0.1667, 0.1667, 0.1198], ["C", 0.3333, 0.5, 0.1198], ["C", 0.5, 0.8333, 0.1198], ["C", 0.5, 0.3333, 0.1198], ["C", 0.6667, 0.6667, 0.1198], ["C", 0.8333, 0.0, 0.1198], ["C", 0.6667, 0.1667, 0.1198], ["C", 0.8333, 0.5, 0.1198], ["C", 0.0, 0.8333, 0.1198], ["C", 0.0, 0.3333, 0.1198], ["Si", 0.1667, 0.6667, 0.1596], ["Si", 0.3333, 0.0, 0.1596], ["Si", 0.1667, 0.1667, 0.1596], ["Si", 0.3333, 0.5, 0.1596], ["Si", 0.5, 0.8333, 0.1596], ["Si", 0.5, 0.3333, 0.1596], ["Si", 0.6667, 0.6667, 0.1596], ["Si", 0.8333, 0.0, 0.1596], ["Si", 0.6667, 0.1667, 0.1596], ["Si", 0.8333, 0.5, 0.1596], ["Si", 0.0, 0.8333, 0.1596], ["Si", 0.0, 0.3333, 0.1596], ["C", 1.0, 0.5, 0.1728], ["C", 0.1667, 0.8333, 0.1728], ["C", 0.0, 0.0, 0.1728], ["C", 0.1667, 0.3333, 0.1728], ["C", 0.3333, 0.6667, 0.1728], ["C", 0.3333, 0.1667, 0.1728], ["C", 0.5, 0.5, 0.1728], ["C", 0.6667, 0.8333, 0.1728], ["C", 0.5, 1.0, 0.1728], ["C", 0.6667, 0.3333, 0.1728], ["C", 0.8333, 0.6667, 0.1728], ["C", 0.8333, 0.1667, 0.1728], ["Si", 1.0, 0.5, 0.2128], ["Si", 0.1667, 0.8333, 0.2128], ["Si", 0.0, 0.0, 0.2128], ["Si", 0.1667, 0.3333, 0.2128], ["Si", 0.3333, 0.6667, 0.2128], ["Si", 0.3333, 0.1667, 0.2128], ["Si", 0.5, 0.5, 0.2128], ["Si", 0.6667, 0.8333, 0.2128], ["Si", 0.5, 1.0, 0.2128], ["Si", 0.6667, 0.3333, 0.2128], ["Si", 0.8333, 0.6667, 0.2128], ["Si", 0.8333, 0.1667, 0.2128], ["C", 0.1667, 0.6667, 0.2262], ["C", 0.3333, 0.0, 0.2262], ["C", 0.1667, 0.1667, 0.2262], ["C", 0.3333, 0.5, 0.2262], ["C", 0.5, 0.8333, 0.2262], ["C", 0.5, 0.3333, 0.2262], ["C", 0.6667, 0.6667, 0.2262], ["C", 0.8333, 0.0, 0.2262], ["C", 0.6667, 0.1667, 0.2262], ["C", 0.8333, 0.5, 0.2262], ["C", 0.0, 0.8333, 0.2262], ["C", 0.0, 0.3333, 0.2262], ["H", 0.1667, 0.6667, 0.2488], ["H", 0.3333, 0.0, 0.2488], ["H", 0.1667, 0.1667, 0.2488], ["H", 0.3333, 0.5, 0.2488], ["H", 0.5, 0.8333, 0.2488], ["H", 0.5, 0.3333, 0.2488], ["H", 0.6667, 0.6667, 0.2488], ["H", 0.8333, 0.0, 0.2488], ["H", 0.6667, 0.1667, 0.2488], ["H", 0.8333, 0.5, 0.2488], ["H", 0.0, 0.8333, 0.2488], ["H", 0.0, 0.3333, 0.2488], ["O", 0.2058, 0.5987, 0.9222], ["O", 0.3002, 0.5432, 0.7973], ["O", 0.8201, 0.2911, 0.8606], ["Si", 0.7779, 0.6475, 0.7458], ["Ta", 0.0904, 0.4975, 0.7004], ["Ta", 0.1765, 0.9813, 0.6419], ["O", 0.4595, 0.7863, 0.6613], ["O", 0.6713, 0.06, 0.6736], ["Si", 0.6324, 0.7845, 0.9009], ["Si", 0.7026, 0.8043, 0.8391], ["O", 0.6231, 0.3342, 0.6128], ["O", 0.9141, 0.4809, 0.7105], ["O", 0.7475, 0.7205, 0.9069], ["O", 0.7979, 0.7312, 0.8503], ["O", 0.5915, 0.434, 0.6683], ["O", 0.9732, 0.9961, 0.7726], ["O", 0.2784, 0.3484, 0.9177], ["O", 0.355, 0.6541, 0.6137], ["O", 0.9272, 0.5677, 0.8565], ["Ta", 0.3831, 0.4586, 0.7132], ["Ta", 0.4886, 0.6535, 0.7771], ["O", 0.6594, 0.1658, 0.9196], ["O", 0.5997, 0.2373, 0.7098], ["Si", 0.686, 0.1379, 0.7547], ["Si", 0.8702, 0.4495, 0.7781], ["Ta", 0.4691, 0.2969, 0.6407], ["O", 0.3346, 0.1212, 0.9054], ["O", 0.342, 0.6627, 0.9676], ["O", 0.8516, 0.9732, 0.666], ["O", 0.3868, 0.2835, 0.7158], ["O", 0.6875, 0.4523, 0.8894], ["O", 0.7336, 0.0687, 0.7817], ["Ta", 0.76, 0.3256, 0.896], ["Ta", 0.8559, 0.8793, 0.9413], ["Ta", 0.2246, 0.1529, 0.9276], ["O", 0.1246, 0.3453, 0.6161], ["O", 0.6958, 0.5418, 0.719], ["O", 0.4759, 0.479, 0.6155], ["Ta", 0.9672, 0.3675, 0.6388], ["Si", 0.6626, 0.1599, 0.9541], ["O", 0.5201, 0.017, 0.9659], ["O", 0.7004, 0.8493, 0.967], ["O", 0.2956, 0.9222, 0.6595], ["O", 0.1664, 0.8547, 0.6116], ["O", 0.8194, 0.3842, 0.6598], ["O", 0.045, 0.507, 0.7785], ["O", 0.6188, 0.8094, 0.8674], ["O", 0.9989, 0.7184, 0.9071], ["O", 0.0729, 0.4598, 0.8322], ["Ta", 0.395, 0.1027, 0.7268], ["O", 0.9312, 0.7844, 0.7349], ["O", 0.9898, 0.0754, 0.7166], ["O", 0.5043, 0.9877, 0.6138], ["O", 0.9913, 0.0155, 0.9682], ["O", 0.4575, 0.6755, 0.7126], ["O", 0.8518, 0.712, 0.9624], ["Ta", 0.7192, 0.4079, 0.6923], ["O", 0.8181, 0.4001, 0.8109], ["O", 0.1569, 0.8006, 0.963], ["O", 0.5899, 0.7236, 0.8136], ["O", 0.6703, 0.8257, 0.6145], ["O", 0.4252, 0.9334, 0.714], ["O", 0.7408, 0.082, 0.7282], ["O", 0.8278, 0.9676, 0.8286], ["Ta", 0.8294, 0.8217, 0.6404], ["O", 0.3089, 0.1588, 0.9641], ["O", 0.2558, 0.0748, 0.756], ["O", 0.1828, 0.3673, 0.9658], ["Ta", 0.073, 0.9816, 0.7346], ["O", 0.9703, 0.2789, 0.6803], ["O", 0.5214, 0.104, 0.7576], ["O", 0.0012, 0.8473, 0.6596], ["O", 0.6631, 0.3066, 0.9653], ["O", 0.0286, 0.9976, 0.9183], ["Ta", 0.0738, 0.6403, 0.9364], ["O", 0.0518, 0.2738, 0.7962], ["O", 0.1884, 0.4021, 0.7173], ["O", 0.4388, 0.7791, 0.7589], ["O", 0.3741, 0.4866, 0.6708], ["O", 0.2148, 0.671, 0.7195], ["O", 0.658, 0.6902, 0.6587], ["O", 0.2058, 0.9883, 0.7075], ["Ta", 0.4688, 0.6336, 0.6441], ["O", 0.9998, 0.9873, 0.615], ["O", 0.5207, 0.1707, 0.6563], ["O", 0.8094, 0.1664, 0.9662], ["O", 0.4779, 0.5078, 0.9643], ["Si", 0.1282, 0.4527, 0.8002], ["O", 0.2757, 0.1752, 0.6576], ["O", 0.8379, 0.2021, 0.6152], ["Ta", 0.843, 0.6471, 0.8813], ["Si", 0.9127, 0.431, 0.8392], ["O", 0.6786, 0.7039, 0.7614], ["O", 0.1225, 0.5353, 0.6626], ["Ta", 0.8407, 0.0922, 0.6933], ["O", 0.9174, 0.4446, 0.9151], ["O", 0.9879, 0.5061, 0.6122], ["O", 0.7372, 0.9342, 0.9172], ["O", 0.4206, 0.4898, 0.7539], ["O", 0.9952, 0.5091, 0.9665], ["O", 0.8262, 0.5672, 0.7692], ["O", 0.3278, 0.148, 0.6109], ["Si", 0.3911, 0.774, 0.7246], ["Ta", 0.3368, 0.5224, 0.94], ["O", 0.7947, 0.3102, 0.7582], ["Ta", 0.4936, 0.9777, 0.6533], ["Ta", 0.9017, 0.0794, 0.7954], ["O", 0.4826, 0.666, 0.9146], ["O", 0.8305, 0.6846, 0.6133]]}, "structure_after_r2scan": {"lattice_angstrom": [[9.228, 5.328, 0.0], [-9.228, 5.328, 0.0], [0.0, 0.0, 47.319]], "sites_fractional": [["Si", 0.9999, 0.5014, 0.5779], ["Si", 0.1688, 0.8358, 0.5777], ["Si", 0.9997, 0.9979, 0.5799], ["Si", 0.1621, 0.3341, 0.5804], ["Si", 0.3378, 0.6638, 0.5795], ["Si", 0.3338, 0.164, 0.5777], ["Si", 0.4971, 0.4948, 0.5784], ["Si", 0.6674, 0.8298, 0.5797], ["Si", 0.5037, 0.9994, 0.5788], ["Si", 0.6596, 0.3345, 0.5805], ["Si", 0.8352, 0.6664, 0.5783], ["Si", 0.8346, 0.1714, 0.5801], ["C", 0.1701, 0.6677, 0.5666], ["C", 0.3372, 0.9996, 0.5651], ["C", 0.1652, 0.1664, 0.5672], ["C", 0.3311, 0.4962, 0.5659], ["C", 0.5023, 0.8324, 0.5662], ["C", 0.4967, 0.3312, 0.5648], ["C", 0.6656, 0.6637, 0.5659], ["C", 0.8331, 0.0009, 0.5675], ["C", 0.6672, 0.1695, 0.567], ["C", 0.8309, 0.4982, 0.5663], ["C", 0.0007, 0.8338, 0.5651], ["C", 0.9991, 0.334, 0.5652], ["Si", 0.1677, 0.6668, 0.5262], ["Si", 0.3345, 0.0, 0.5256], ["Si", 0.1661, 0.1669, 0.5265], ["Si", 0.3324, 0.4987, 0.5261], ["Si", 0.5005, 0.833, 0.5261], ["Si", 0.4994, 0.333, 0.5255], ["Si", 0.6662, 0.666, 0.526], ["Si", 0.8332, 0.0002, 0.5266], ["Si", 0.667, 0.1677, 0.5265], ["Si", 0.8322, 0.4991, 0.5261], ["Si", 1.0, 0.8336, 0.5257], ["Si", 0.9998, 0.3331, 0.5258], ["C", 0.1667, 0.5, 0.5127], ["C", 0.3333, 0.8333, 0.5127], ["C", 0.1667, 1.0, 0.5127], ["C", 0.3333, 0.3333, 0.5127], ["C", 0.5, 0.6667, 0.5127], ["C", 0.5, 0.1667, 0.5127], ["C", 0.6667, 0.5, 0.5127], ["C", 0.8333, 0.8333, 0.5127], ["C", 0.6667, 1.0, 0.5127], ["C", 0.8333, 0.3333, 0.5127], ["C", 0.0, 0.6667, 0.5127], ["C", 0.0, 0.1667, 0.5127], ["Si", 0.1667, 0.5, 0.4727], ["Si", 0.3333, 0.8333, 0.4727], ["Si", 0.1667, 1.0, 0.4727], ["Si", 0.3333, 0.3333, 0.4727], ["Si", 0.5, 0.6667, 0.4727], ["Si", 0.5, 0.1667, 0.4727], ["Si", 0.6667, 0.5, 0.4727], ["Si", 0.8333, 0.8333, 0.4727], ["Si", 0.6667, 1.0, 0.4727], ["Si", 0.8333, 0.3333, 0.4727], ["Si", 0.0, 0.6667, 0.4727], ["Si", 0.0, 0.1667, 0.4727], ["C", 0.1667, 0.6667, 0.4594], ["C", 0.3333, 0.0, 0.4594], ["C", 0.1667, 0.1667, 0.4594], ["C", 0.3333, 0.5, 0.4594], ["C", 0.5, 0.8333, 0.4594], ["C", 0.5, 0.3333, 0.4594], ["C", 0.6667, 0.6667, 0.4594], ["C", 0.8333, 0.0, 0.4594], ["C", 0.6667, 0.1667, 0.4594], ["C", 0.8333, 0.5, 0.4594], ["C", 0.0, 0.8333, 0.4594], ["C", 0.0, 0.3333, 0.4594], ["Si", 0.1667, 0.6667, 0.4195], ["Si", 0.3333, 0.0, 0.4195], ["Si", 0.1667, 0.1667, 0.4195], ["Si", 0.3333, 0.5, 0.4195], ["Si", 0.5, 0.8333, 0.4195], ["Si", 0.5, 0.3333, 0.4195], ["Si", 0.6667, 0.6667, 0.4195], ["Si", 0.8333, 0.0, 0.4195], ["Si", 0.6667, 0.1667, 0.4195], ["Si", 0.8333, 0.5, 0.4195], ["Si", 0.0, 0.8333, 0.4195], ["Si", 0.0, 0.3333, 0.4195], ["C", 1.0, 0.5, 0.4063], ["C", 0.1667, 0.8333, 0.4063], ["C", 0.0, 0.0, 0.4063], ["C", 0.1667, 0.3333, 0.4063], ["C", 0.3333, 0.6667, 0.4063], ["C", 0.3333, 0.1667, 0.4063], ["C", 0.5, 0.5, 0.4063], ["C", 0.6667, 0.8333, 0.4063], ["C", 0.5, 1.0, 0.4063], ["C", 0.6667, 0.3333, 0.4063], ["C", 0.8333, 0.6667, 0.4063], ["C", 0.8333, 0.1667, 0.4063], ["Si", 1.0, 0.5, 0.3663], ["Si", 0.1667, 0.8333, 0.3663], ["Si", 0.0, 0.0, 0.3663], ["Si", 0.1667, 0.3333, 0.3663], ["Si", 0.3333, 0.6667, 0.3663], ["Si", 0.3333, 0.1667, 0.3663], ["Si", 0.5, 0.5, 0.3663], ["Si", 0.6667, 0.8333, 0.3663], ["Si", 0.5, 1.0, 0.3663], ["Si", 0.6667, 0.3333, 0.3663], ["Si", 0.8333, 0.6667, 0.3663], ["Si", 0.8333, 0.1667, 0.3663], ["C", 0.1667, 0.6667, 0.353], ["C", 0.3333, 0.0, 0.353], ["C", 0.1667, 0.1667, 0.353], ["C", 0.3333, 0.5, 0.353], ["C", 0.5, 0.8333, 0.353], ["C", 0.5, 0.3333, 0.353], ["C", 0.6667, 0.6667, 0.353], ["C", 0.8333, 0.0, 0.353], ["C", 0.6667, 0.1667, 0.353], ["C", 0.8333, 0.5, 0.353], ["C", 0.0, 0.8333, 0.353], ["C", 0.0, 0.3333, 0.353], ["H", 0.1667, 0.6667, 0.3304], ["H", 0.3333, 0.0, 0.3304], ["H", 0.1667, 0.1667, 0.3304], ["H", 0.3333, 0.5, 0.3304], ["H", 0.5, 0.8333, 0.3304], ["H", 0.5, 0.3333, 0.3304], ["H", 0.6667, 0.6667, 0.3304], ["H", 0.8333, 0.0, 0.3304], ["H", 0.6667, 0.1667, 0.3304], ["H", 0.8333, 0.5, 0.3304], ["H", 0.0, 0.8333, 0.3304], ["H", 0.0, 0.3333, 0.3304], ["Si", 0.9985, 0.5001, 0.0016], ["Si", 0.167, 0.8293, 0.999], ["Si", 0.0004, 0.0034, 0.0016], ["Si", 0.1683, 0.3371, 0.9997], ["Si", 0.329, 0.6634, 0.0], ["Si", 0.3285, 0.164, 0.9992], ["Si", 0.4963, 0.5022, 0.9993], ["Si", 0.6705, 0.8355, 0.0005], ["Si", 0.5003, 0.0002, 0.0004], ["Si", 0.6648, 0.3306, 0.9997], ["Si", 0.8342, 0.6724, 0.9984], ["Si", 0.8312, 0.1662, 0.0012], ["C", 0.1655, 0.6659, 0.0141], ["C", 0.332, 0.9984, 0.0123], ["C", 0.1668, 0.1694, 0.0134], ["C", 0.3327, 0.5011, 0.0141], ["C", 0.4992, 0.832, 0.0121], ["C", 0.4981, 0.3333, 0.0115], ["C", 0.6662, 0.6661, 0.0127], ["C", 0.8337, 0.0021, 0.0144], ["C", 0.6653, 0.1666, 0.0146], ["C", 0.8305, 0.5017, 0.0119], ["C", 0.0022, 0.8347, 0.0127], ["C", 0.9991, 0.333, 0.013], ["Si", 0.1667, 0.6667, 0.0535], ["Si", 0.3328, 0.9994, 0.0527], ["Si", 0.1669, 0.1675, 0.0532], ["Si", 0.3332, 0.5002, 0.0533], ["Si", 0.4997, 0.8327, 0.0528], ["Si", 0.4995, 0.3333, 0.0524], ["Si", 0.6666, 0.6662, 0.0528], ["Si", 0.8333, 0.0005, 0.0537], ["Si", 0.6662, 0.1666, 0.0537], ["Si", 0.8323, 0.5005, 0.0527], ["Si", 0.0005, 0.8332, 0.0528], ["Si", 0.0001, 0.333, 0.0532], ["C", 0.1667, 0.5, 0.0664], ["C", 0.3333, 0.8333, 0.0664], ["C", 0.1667, 1.0, 0.0664], ["C", 0.3333, 0.3333, 0.0664], ["C", 0.5, 0.6667, 0.0664], ["C", 0.5, 0.1667, 0.0664], ["C", 0.6667, 0.5, 0.0664], ["C", 0.8333, 0.8333, 0.0664], ["C", 0.6667, 1.0, 0.0664], ["C", 0.8333, 0.3333, 0.0664], ["C", 0.0, 0.6667, 0.0664], ["C", 0.0, 0.1667, 0.0664], ["Si", 0.1667, 0.5, 0.1064], ["Si", 0.3333, 0.8333, 0.1064], ["Si", 0.1667, 1.0, 0.1064], ["Si", 0.3333, 0.3333, 0.1064], ["Si", 0.5, 0.6667, 0.1064], ["Si", 0.5, 0.1667, 0.1064], ["Si", 0.6667, 0.5, 0.1064], ["Si", 0.8333, 0.8333, 0.1064], ["Si", 0.6667, 1.0, 0.1064], ["Si", 0.8333, 0.3333, 0.1064], ["Si", 0.0, 0.6667, 0.1064], ["Si", 0.0, 0.1667, 0.1064], ["C", 0.1667, 0.6667, 0.1198], ["C", 0.3333, 0.0, 0.1198], ["C", 0.1667, 0.1667, 0.1198], ["C", 0.3333, 0.5, 0.1198], ["C", 0.5, 0.8333, 0.1198], ["C", 0.5, 0.3333, 0.1198], ["C", 0.6667, 0.6667, 0.1198], ["C", 0.8333, 0.0, 0.1198], ["C", 0.6667, 0.1667, 0.1198], ["C", 0.8333, 0.5, 0.1198], ["C", 0.0, 0.8333, 0.1198], ["C", 0.0, 0.3333, 0.1198], ["Si", 0.1667, 0.6667, 0.1596], ["Si", 0.3333, 0.0, 0.1596], ["Si", 0.1667, 0.1667, 0.1596], ["Si", 0.3333, 0.5, 0.1596], ["Si", 0.5, 0.8333, 0.1596], ["Si", 0.5, 0.3333, 0.1596], ["Si", 0.6667, 0.6667, 0.1596], ["Si", 0.8333, 0.0, 0.1596], ["Si", 0.6667, 0.1667, 0.1596], ["Si", 0.8333, 0.5, 0.1596], ["Si", 0.0, 0.8333, 0.1596], ["Si", 0.0, 0.3333, 0.1596], ["C", 1.0, 0.5, 0.1728], ["C", 0.1667, 0.8333, 0.1728], ["C", 0.0, 0.0, 0.1728], ["C", 0.1667, 0.3333, 0.1728], ["C", 0.3333, 0.6667, 0.1728], ["C", 0.3333, 0.1667, 0.1728], ["C", 0.5, 0.5, 0.1728], ["C", 0.6667, 0.8333, 0.1728], ["C", 0.5, 1.0, 0.1728], ["C", 0.6667, 0.3333, 0.1728], ["C", 0.8333, 0.6667, 0.1728], ["C", 0.8333, 0.1667, 0.1728], ["Si", 1.0, 0.5, 0.2128], ["Si", 0.1667, 0.8333, 0.2128], ["Si", 0.0, 0.0, 0.2128], ["Si", 0.1667, 0.3333, 0.2128], ["Si", 0.3333, 0.6667, 0.2128], ["Si", 0.3333, 0.1667, 0.2128], ["Si", 0.5, 0.5, 0.2128], ["Si", 0.6667, 0.8333, 0.2128], ["Si", 0.5, 1.0, 0.2128], ["Si", 0.6667, 0.3333, 0.2128], ["Si", 0.8333, 0.6667, 0.2128], ["Si", 0.8333, 0.1667, 0.2128], ["C", 0.1667, 0.6667, 0.2262], ["C", 0.3333, 0.0, 0.2262], ["C", 0.1667, 0.1667, 0.2262], ["C", 0.3333, 0.5, 0.2262], ["C", 0.5, 0.8333, 0.2262], ["C", 0.5, 0.3333, 0.2262], ["C", 0.6667, 0.6667, 0.2262], ["C", 0.8333, 0.0, 0.2262], ["C", 0.6667, 0.1667, 0.2262], ["C", 0.8333, 0.5, 0.2262], ["C", 0.0, 0.8333, 0.2262], ["C", 0.0, 0.3333, 0.2262], ["H", 0.1667, 0.6667, 0.2488], ["H", 0.3333, 0.0, 0.2488], ["H", 0.1667, 0.1667, 0.2488], ["H", 0.3333, 0.5, 0.2488], ["H", 0.5, 0.8333, 0.2488], ["H", 0.5, 0.3333, 0.2488], ["H", 0.6667, 0.6667, 0.2488], ["H", 0.8333, 0.0, 0.2488], ["H", 0.6667, 0.1667, 0.2488], ["H", 0.8333, 0.5, 0.2488], ["H", 0.0, 0.8333, 0.2488], ["H", 0.0, 0.3333, 0.2488], ["O", 0.2239, 0.5715, 0.9182], ["O", 0.3381, 0.4963, 0.7934], ["O", 0.8875, 0.2881, 0.8614], ["Si", 0.8322, 0.6289, 0.7461], ["Ta", 0.1208, 0.4646, 0.6997], ["Ta", 0.1994, 0.9819, 0.6426], ["O", 0.4934, 0.8024, 0.6593], ["O", 0.7055, 0.0777, 0.6733], ["Si", 0.6405, 0.7375, 0.8986], ["Si", 0.7309, 0.7615, 0.838], ["O", 0.6284, 0.3424, 0.6141], ["O", 0.9332, 0.4106, 0.7113], ["O", 0.767, 0.691, 0.9065], ["O", 0.8322, 0.6982, 0.8504], ["O", 0.587, 0.4159, 0.6786], ["O", 0.005, 0.9792, 0.7716], ["O", 0.2736, 0.3179, 0.9176], ["O", 0.364, 0.6544, 0.6134], ["O", 0.9908, 0.5666, 0.8602], ["Ta", 0.428, 0.4269, 0.7063], ["Ta", 0.5262, 0.6161, 0.7742], ["O", 0.6741, 0.158, 0.9194], ["O", 0.6187, 0.206, 0.7119], ["Si", 0.7141, 0.1171, 0.7568], ["Si", 0.9154, 0.4318, 0.7799], ["Ta", 0.476, 0.3158, 0.6425], ["O", 0.3135, 0.077, 0.9083], ["O", 0.3066, 0.6467, 0.9652], ["O", 0.8403, 0.9367, 0.6699], ["O", 0.4048, 0.2453, 0.7172], ["O", 0.7334, 0.4337, 0.8874], ["O", 0.7693, 0.0482, 0.7825], ["Ta", 0.806, 0.3091, 0.896], ["Ta", 0.8505, 0.8593, 0.9415], ["Ta", 0.2106, 0.1211, 0.9296], ["O", 0.1378, 0.3402, 0.6149], ["O", 0.7579, 0.5185, 0.72], ["O", 0.4889, 0.4827, 0.6136], ["Ta", 0.9899, 0.3595, 0.6374], ["Si", 0.6653, 0.1583, 0.9538], ["O", 0.521, 0.0172, 0.9656], ["O", 0.7011, 0.8469, 0.9667], ["O", 0.3237, 0.9295, 0.6591], ["O", 0.176, 0.8575, 0.6117], ["O", 0.8418, 0.381, 0.6595], ["O", 0.0808, 0.4595, 0.7768], ["O", 0.6341, 0.7576, 0.8648], ["O", 0.0306, 0.7022, 0.9116], ["O", 0.1355, 0.4647, 0.8314], ["Ta", 0.4207, 0.0689, 0.7282], ["O", 0.9705, 0.7734, 0.7334], ["O", 0.0212, 0.0652, 0.7149], ["O", 0.5203, 0.9977, 0.6137], ["O", 0.996, 0.0064, 0.9669], ["O", 0.48, 0.6444, 0.7053], ["O", 0.8448, 0.7007, 0.9635], ["Ta", 0.7393, 0.3733, 0.6928], ["O", 0.879, 0.4086, 0.8136], ["O", 0.1689, 0.8045, 0.9642], ["O", 0.6253, 0.682, 0.8116], ["O", 0.6723, 0.8132, 0.6147], ["O", 0.4493, 0.9003, 0.7137], ["O", 0.7748, 0.0749, 0.7291], ["O", 0.8527, 0.9282, 0.8284], ["Ta", 0.8466, 0.8143, 0.6397], ["O", 0.3103, 0.1505, 0.965], ["O", 0.2804, 0.0441, 0.7568], ["O", 0.1818, 0.3537, 0.9654], ["Ta", 0.1046, 0.9705, 0.7337], ["O", 0.0005, 0.2559, 0.6748], ["O", 0.5443, 0.0641, 0.759], ["O", 0.0206, 0.8487, 0.6593], ["O", 0.6655, 0.3044, 0.965], ["O", 0.0176, 0.9733, 0.9171], ["Ta", 0.1205, 0.6372, 0.9399], ["O", 0.0828, 0.2409, 0.8021], ["O", 0.2306, 0.3725, 0.71], ["O", 0.4825, 0.7427, 0.7551], ["O", 0.3999, 0.4596, 0.6623], ["O", 0.2418, 0.6345, 0.7205], ["O", 0.673, 0.6688, 0.6558], ["O", 0.2346, 0.9646, 0.7076], ["Ta", 0.4904, 0.6433, 0.6419], ["O", 0.9955, 0.9838, 0.615], ["O", 0.5447, 0.1885, 0.6572], ["O", 0.8103, 0.1626, 0.9664], ["O", 0.4781, 0.5099, 0.965], ["Si", 0.1689, 0.4207, 0.8004], ["O", 0.2922, 0.1748, 0.6597], ["O", 0.8479, 0.1963, 0.6149], ["Ta", 0.8839, 0.6305, 0.8833], ["Si", 0.9773, 0.4339, 0.8414], ["O", 0.7226, 0.6715, 0.7612], ["O", 0.1455, 0.5217, 0.6627], ["Ta", 0.8668, 0.0836, 0.6934], ["O", 0.9508, 0.4262, 0.9174], ["O", 0.0005, 0.5012, 0.6125], ["O", 0.7265, 0.8912, 0.9146], ["O", 0.4706, 0.4742, 0.7464], ["O", 0.0009, 0.5072, 0.9669], ["O", 0.899, 0.5653, 0.7691], ["O", 0.3371, 0.1558, 0.6126], ["Si", 0.4199, 0.7391, 0.7218], ["Ta", 0.3326, 0.4929, 0.9379], ["O", 0.8036, 0.2887, 0.7632], ["Ta", 0.5268, 0.9987, 0.6531], ["Ta", 0.9315, 0.0499, 0.7969], ["O", 0.4907, 0.6188, 0.9121], ["O", 0.8448, 0.6803, 0.6126]]}, "definitions": "The barrier for holes is the channel's valence edge less the insulator's, and that for electrons is the insulator's conduction edge less the channel's. By our own rule, the glass's valence edge passes over one filled level for every 20 anions, which in oxides usually puts it 0.2 to 0.7 eV under the highest, and with nitrogen can put it further. Its conduction edge passes over up to as many empty levels that are spread over fewer than ten atoms.", "run_times": ["r²SCAN and HSE06 on the channel's crystal (8 atoms): 8 s on 16 vCPUs (Intel Xeon).", "melt, quench and vibrations of the glass with PET-MAD, 6 runs (104 atoms): 1,249 to 1,874 s each on 4 vCPUs (AMD EPYC, Intel Xeon).", "r²SCAN relaxation of the glass in the DFT code, 6 runs (104 atoms): 142 to 403 s each on 16 vCPUs (AMD EPYC, Intel Xeon).", "levels of the glass in the DFT code, once with HSE06 and twice with dielectric-dependent PBE0, 6 runs (104 atoms): 232 to 567 s each on 16 vCPUs (AMD EPYC, Intel Xeon).", "melt and quench of the insulator on the channel with PET-MAD, 10 runs (277 atoms): 1,370 to 3,305 s each on 16 vCPUs (AMD EPYC).", "r²SCAN relaxation of the stack in the DFT code, 10 runs (373 atoms): 238 to 424 s each on 16 vCPUs (AMD EPYC, Intel Xeon)."]}